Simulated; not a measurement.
{"formula": "LiNbO2", "space_group": "P6_3/mmc", "property": "spin–orbit splittings at the band edges", "method": {"name": "r²SCAN with spin–orbit coupling", "program": "dft", "known_error": "In our tests on 11 semiconductors with no atom heavier than tellurium, r²SCAN's split-off energies were typically 5% under the measured ones (in Carrier and Wei, arXiv:cond-mat/0403409), while its gaps are usually too narrow, and its spin splittings have had only one test against measurement (Sakano et al., arXiv:1205.3005)."}, "notes": ["The bands, and so the gap, were made self-consistent with spin–orbit coupling, with no atom moved.", "The crystal has an inversion, which with time reversal keeps every level twofold, so no band's spins are split.", "The remaining notes are on the crystal's structure and ground state.", "The gap in r²SCAN is typically 20 to 30% too narrow, by our tests."], "values": {"r²SCAN_gap_without_the_coupling_eV": 1.84, "r²SCAN_gap_with_the_coupling_eV": 1.79, "valence_top_at": "Γ", "conduction_bottom_at": "Γ", "valence_spin_splitting_meV": 0, "valence_spin_splitting_coefficient_α_eV_Å": 0, "conduction_spin_splitting_meV": 0, "conduction_spin_splitting_coefficient_α_eV_Å": 0}, "structure": {"cell": {"a": 2.903, "c": 10.436}, "sites": [["Li", "2a", 0, 0, 0], ["Nb", "2c", "1/3", "2/3", 0.25], ["O", "4f", "1/3", "2/3", 0.6232]], "relaxed_in": "r²SCAN", "starting_structure": "a measured one from the Crystallography Open Database"}, "ground_state": {"method": "r²SCAN", "program": "dft", "energy_above_hull_meV_per_atom": 0, "magnetic_order": "none"}, "notes_on_the_results": {"notes": ["Without the coupling, neither edge is a threefold level that lies clear of the other bands, so no split-off energy is given."]}, "run_times": {"this_property": ["r²SCAN+SOC single point with band energies (8 atoms, 192 k-points, with a search for the band edges): 10 s on 16 vCPUs (AMD EPYC)."]}}